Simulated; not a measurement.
{"formula": "Zr3Fe4Ge2", "space_group": "P-62m", "property": "relaxed structure and formation energy", "method": {"name": "r²SCAN", "program": "dft", "known_error": "On magnetic metals in our tests, it missed measured formation enthalpies by 0.08 eV per atom and volumes by 2% on average. Its competing phases and elements may have used any of our builds. Put on one zero, their energies agreed within 0.13 meV per atom in nine of ten, but about one magnetic run in fifty ended in another state."}, "notes": ["A learned potential took the relaxation's first steps, and DFT finished it. No distortion of lower symmetry was looked for, except any that an order of spins or orbitals brings, so the crystal may be unstable against one.", "The hull is built from a list of measured and predicted phases of these elements, in the same method. Most of those were relaxed by a learned potential and then loosely by DFT, which in a few left the potential's cell as it was.", "In our tests the cohesive energies of 22 transition metals missed by 0.4 eV per atom on average, and a compound carries its elements' errors in proportion.", "The states at the Fermi level are averaged over about 0.1 eV.", "A label such as Fe1 counts that element's sites, in the structure's order.", "The formation energy is relative to ω-Zr (lower in r²SCAN than its usual form), ferromagnetic bcc Fe and diamond Ge.", "Our list of phases has no other structure of this formula, so none was compared.", "r²SCAN puts the magnetic metals Cr, Fe and Co too low in energy beside many of their compounds, so one that has been made can seem unstable, most of all where that element is among its competing phases. In our tests, the formation energies of CoSb, Co₂P, Zr₂Co, HfCo₂, FeGe, FeSi and Cr₃Si lay about 0.1 to 0.2 eV per atom above measured ones, but those of Pt's alloys with Cr or Fe (CrPt₃, FePt, FePt₃ and Fe₃Pt) lay about as far below.", "r²SCAN can give a metal moments that are too large, or that the real one lacks, and can choose the wrong order."], "values": {"formation_energy_eV_per_atom": -0.433, "energy_above_hull_meV_per_atom": 65, "cohesive_energy_eV_per_atom": 5.27, "band_gap_eV": 0.0, "states_at_fermi_level_per_eV_per_atom": 0.72, "unenhanced_sommerfeld_coefficient_mJ_per_K2_per_mol_of_atoms": 1.7, "density_g_per_cm3": 7.36, "volume_Å3_per_atom": 16.11, "magnetic_order": "antiferromagnetic", "kind_of_order_is_decided_in_this_method": true, "net_moment_μB_per_formula_unit": 0.0, "dimensions_of_bonding": 3, "is_polar": false, "nearest_neighbours_Å": {"Fe–Fe": 2.45, "Fe–Ge": 2.62, "Zr–Ge": 2.75}, "neighbours": {"Zr": "4 Ge at 2.75 Å, 7 Fe (1 at 2.76, 2 at 2.99 and 4 at 3.02 Å) and 6 Zr (4 at 3.56 and 2 at 3.64 Å)", "Fe1": "6 Fe at 2.45 Å and 3 Zr at 2.76 Å", "Fe2": "4 Fe (2 at 2.45 and 2 at 2.85 Å), 2 Ge at 2.62 Å and 6 Zr (2 at 2.99 and 4 at 3.02 Å)", "Ge": "3 Fe at 2.62 Å and 6 Zr at 2.75 Å"}, "shortest_distances_of_other_pairs_Å": {"Ge–Ge": 3.64}, "lowest_mixture_of_other_formulas": [{"formula": "Zr5Ge4", "space_group": "P4_12_12", "share_of_atoms": 0.5, "formation_energy_eV_per_atom": -0.921, "structure_is_from": "the Materials Project"}, {"formula": "ZrFe5", "space_group": "F-43m", "share_of_atoms": 0.333, "formation_energy_eV_per_atom": -0.113, "structure_is_by_analogy": true}, {"formula": "Fe", "share_of_atoms": 0.167}], "energy_above_that_mixture_meV_per_atom": 65}, "structure": {"cell": {"a": 6.782, "c": 3.639}, "sites": [["Zr", "3f", 0.407, 0, 0], ["Fe", "1a", 0, 0, 0], ["Fe", "3g", 0.7571, 0, 0.5], ["Ge", "2d", "1/3", "2/3", 0.5]], "relaxed_in": "r²SCAN", "before_relaxation": {"source": "a calculated one from the Alexandria database", "space_group": "P-62m", "cell": {"a": 6.525, "c": 3.757}, "sites": [["Zr", "3f", 0.4001, 0, 0], ["Fe", "1a", 0, 0, 0], ["Fe", "3g", 0.7732, 0, 0.5], ["Ge", "2d", "1/3", "2/3", 0.5]]}}, "run_times": {"relaxation_and_ground_state": ["The learned potential PET-OMat, first guess at the structure, which DFT may not use (9 atoms): 7 s on 4 vCPUs (Intel Xeon).", "r²SCAN single point, 8 runs (9 atoms): from 12 s (396 k-points, light settings) to 75 s (396 k-points, spin-polarised, light settings) on 4 vCPUs (Intel Xeon), summing to 5.3 min.", "r²SCAN single point, 7 runs (18 atoms, spin-polarised): from 13 s (6×6×6 k-mesh, light settings) to 47 s (300 k-points) on 16 vCPUs, summing to 3.4 min.", "r²SCAN relaxation, 4 runs (spin-polarised): from 12 s (9 atoms, 360 k-points, 7 steps) to 90 s (18 atoms, 144 k-points, 9 steps) on 16 vCPUs, summing to 3.6 min.", "r²SCAN single point with band energies (18 atoms, 300 k-points, bands at 150 k-points, spin-polarised): 2.0 min on 16 vCPUs (Intel Xeon).", "Together these used 2.8 vCPU-hours."]}}